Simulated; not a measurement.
{"film": "hydrogenated amorphous carbon (a-C:H) with 36% H", "gas": "Ar", "method": "Plane-wave PAW DFT in VASP 6.6.1, at Γ, in fixed periodic cells with one neutral molecule or atom of the gas. The learned potential PET-MAD-S 1.6, with D3, proposed the sites and paths, and chose the optimiser's steps. Any structure here was then relaxed on r²SCAN+rVV10's own forces, with a cutoff of 400 eV and VASP's standard PAW datasets for most non-metals. Those settings also gave the vibrations, and leave multiple bonds such as N₂'s about 1% too long. Energies are single points at those structures, with more accurate datasets and a cutoff of 600 eV, in r²SCAN+rVV10, rev-vdW-DF2, PBE0-D3(BJ) and r²SCAN. The last lacks long-range dispersion, and any of them may prefer another site or path than the first's. Spin is assumed to be absent. Energies have no zero-point or thermal term, unless they say so.", "cells": "The film is modelled by 5 periodic cells, with no surface, which were chosen from 12 for a low energy and a wide gap. Each was built from chosen groups, with no dangling bond, by Wooten, Winer and Weaire's bond switching on our own rough springs, at a chosen 1.75 g/cm³, so its chemistry is assumed, and a deposited film has more defects. The learned potential PET-MAD-S 1.6 then relaxed each, with or without a brief anneal, and kept whichever of 20 or more local disturbances lowered it, and r²SCAN+rVV10 relaxed it to zero stress. This case tried 5 of them, with their atoms relaxed again in VASP.", "check_against_measurements": "This case has no verdict of its own. r²SCAN+rVV10's medians, with zero-point energy, were compared with measurements by marks that were set beforehand. Plain, melt-quenched amorphous SiO₂ passes, against silica glass. For He, Ne, H₂, O₂, Ar and N₂ the barriers to diffusion are off by 0.11 eV (14%) on average, and the permeabilities, at 200 to 1,000 °C, by a factor of 5. With Kr too, the permeabilities' activation energies are off by 0.16 eV (19%). Ar's barriers are too high, and O₂'s and N₂'s too low. SiO₂ of ordinary density that was built by bond switching is too open: its permeabilities are about 30 times too high, and their activation energies just miss their mark of 25%. A looser set of four barriers to diffusion, whose real films may differ from these cells, is off by 44%, and misses its mark of 35%. He's in amorphous ZrSiO₄ is within 1%, and water's is too low by under 10% in SiO₂ and by about a quarter in porous SiCOH, but H₂'s in hydrogenated carbon is six times too high. Against membranes that probably have pores or defects, with no mark, the activation energies of He and H₂ in SiC:H are six to eight times too high, and in the most methylated SiCOH, He's is about 20% too high and CO₂'s a third of the measured one. So a deposited film may pass a gas far more easily than these cells do.", "known_errors": "These are of the barrier to permeation in r²SCAN+rVV10, with percentages of the values' mean size. A case's cells scatter by 0.42 eV (37%) on average, as a standard deviation, so a median of five is itself rough. In cells of 22 films, nearly all of light elements, eight k-points or single points in a second code (our DFT code) each moved it by under 0.01 eV (under 1%) on average. Relaxing at the final settings moved it by 0.02 eV (1%), mostly through one cell that fell by a fifth. In the learned potential, eight copies of the cell with one molecule lowered it by 0.04 eV (3%) on average, and by up to 0.12 eV, in the 20 that converged. A harder search from another seed gave the same value, to 0.03 eV, in 24 of 28 cells, a lower one in two, a higher one in one, and no path in one. ", "film_alone": {"atoms_in_a_cell": {"C": 96, "H": 54}, "density_g_per_cm3": 1.79, "median_gap_at_Γ_eV": {"r²SCAN+rVV10": 2.04, "rev-vdW-DF2": 1.89, "PBE0-D3(BJ)": 3.52, "r²SCAN": 2.05}}, "definitions": "A cell's path is the lowest that was found on which the gas can go on without end, in any one direction, through the periodic film. A window is a narrow place between two voids, and a top is a maximum of the energy along a path. The barrier to permeation is the highest top's energy minus the free gas's, and is negative where the whole path lies below that. The barrier to diffusion is that top's energy minus the cell's lowest site's, for a gas that has come to equilibrium among the sites. The gas has to stay whole, with no new covalent bond, though it may bind to a metal's ion, and H₂O, NH₃, HF and H₂ to any cation. Nothing here includes pinholes, cracks, grain boundaries, pores wider than a cell or transport after a reaction, any of which can carry far more in a real film. The potential searched the windows, dropping any hop in which the gas reacts, and it alone shows that a path joins up. DFT converged those of its tops that could be the highest, and their rivals, and then relaxed to both sides of the highest. A ring is a loop of the film's bonds at that top. The gas is followed in straight lines from the top to the minima on both sides, and may cross the smallest ring well before or after the top, which counts only if that ring is still whole. A larger ring is also named if one was found around the gas at the top. A top's lowest vibration is taken for the one along the path, and is left out. The gas's vibrations are harmonic, with the film held. One whose force constant is negative or under 0.05 eV/Å² is listed as soft, and is raised to that wherever it's used. The film's strain energy is that of its atoms as they stand, with the gas taken away, minus the relaxed film's. Two of the film's atoms count as bonded up to 0.33 Å beyond their covalent radii's sum, but not a metal to a metal, Si or Ge, nor two cations that only share an edge. A bond is listed as broken or made only if their distance also changes by more than 0.5 Å.", "cells_with_a_value": 5, "median_barrier_to_permeation_eV": {"r²SCAN+rVV10": 2.07, "rev-vdW-DF2": 2.11, "PBE0-D3(BJ)": 2.07, "r²SCAN": 2.33}, "methods_with_dispersion_agree_on_that": {"on_the_sign": true, "spread_eV": 0.04, "as_a_percent_of_r²SCAN+rVV10's": 2}, "median_barrier_to_diffusion_eV": {"r²SCAN+rVV10": 2.05, "rev-vdW-DF2": 2.1, "PBE0-D3(BJ)": 1.97, "r²SCAN": 2.06}, "r²SCAN+rVV10's_medians_with_the_gas's_zero-point_energy_eV": {"permeation": 2.09, "diffusion": 2.07}, "rough_permeability": {"about": "By transition-state theory at each cell's highest top alone: (kT/h) × (q_top/q_gas) × exp(−E/kT) × L²/(3V) ÷ RT. E is the barrier to permeation with no zero-point energy, L the path's repeat and V the cell's volume. q_top is the partition function of the gas's vibrations there, less the lowest, and q_gas the free ideal gas's in a unit volume, both from the bottoms of their wells. Every method takes r²SCAN+rVV10's vibrations. For a dilute gas, the flux through a film is this times the difference in pressure, divided by the thickness. It leaves out other paths and tops, tunnelling, the film's own motion and any change in the film on heating. It's therefore uncertain by a power of ten at best, and by many where the barrier is high, the film is cold or the cells differ.", "median_log10_of_mol_per_m_s_Pa": {"25 °C": {"r²SCAN+rVV10": -49.2, "rev-vdW-DF2": -49.9, "PBE0-D3(BJ)": -49.3, "r²SCAN": -53.6}, "200 °C": {"r²SCAN+rVV10": -36.2, "rev-vdW-DF2": -36.6, "PBE0-D3(BJ)": -36.2, "r²SCAN": -38.9}, "400 °C": {"r²SCAN+rVV10": -29.5, "rev-vdW-DF2": -29.8, "PBE0-D3(BJ)": -29.6, "r²SCAN": -31.5}}, "r²SCAN+rVV10's_in_each_cell": {"25 °C": [-53.9, -41.2, -65.8, -49.2, -43.6], "200 °C": [-39.3, -31.1, -46.8, -36.2, -32.7], "400 °C": [-31.9, -26.0, -37.2, -29.5, -27.1]}}, "by_cell": {"cell 1": {"search": "The potential tried 72 windows and relaxed 17 hops among 10 sites, in 10,210 force calls. The path repeats after 10.4 Å. DFT was run at 2 of its 4 tops, and at 1 of rival paths.", "highest_top": {"energy_above_the_free_gas_eV": {"r²SCAN+rVV10": 2.32, "rev-vdW-DF2": 2.41, "PBE0-D3(BJ)": 2.29, "r²SCAN": 2.58}, "r²SCAN+rVV10": {"it_is": "a converged saddle", "zero-point_energy_above_the_free_gas's_eV": 0.03, "gas's_wavenumbers_per_cm": [250, 280], "nearest_contacts_Å": "Ar···H 2.04, Ar···H 2.05, Ar···H 2.07, Ar···H 2.15, Ar···H 2.19, Ar···H 2.30", "gas's_Bader_charge": -0.01, "from_its_centre_to_the_untouched_film's_nearest_atom_Å": 1.6, "film's_largest_move_Å": "H 0.79", "film's_strain_energy_eV": 0.88, "film's_bonds_changed": "none", "film's_atoms_within_4_Å_of_that_centre": "H -1.41 -0.16 1.47; H -0.73 -1.85 -0.48; H 1.82 0.98 -0.04; H -0.53 1.44 1.50; H 0.14 -0.68 -2.08; H 0.88 0.91 1.92; H -2.06 1.47 -0.08; C 0.43 0.14 -2.74; C 2.35 1.23 -0.94; C -1.24 -2.66 0.01; H -0.93 1.72 -2.20; C 1.70 0.90 -2.29; C -1.61 -0.49 2.47; C -1.24 2.17 1.80; H -2.80 -1.32 -0.45; C -2.25 2.25 0.67; C -0.96 -2.78 1.50; C -0.75 1.07 -3.07; C 1.21 1.55 2.73; C -1.26 -1.96 2.54; H 1.38 2.96 1.17; H 2.43 2.33 -0.90; H 2.96 0.71 1.80; H 3.33 -1.21 0.29; C -2.71 -2.40 -0.31; C -1.07 0.56 3.55; H 0.43 -3.63 -0.85; H 0.70 -0.36 -3.67; H -3.70 0.50 -0.84; C 1.01 3.02 2.20; C 3.77 0.68 -0.76"}}, "barrier_to_diffusion_eV": {"r²SCAN+rVV10": 2.36, "rev-vdW-DF2": 2.37, "PBE0-D3(BJ)": 2.25, "r²SCAN": 2.36}, "the_step_across_that_top_in_r²SCAN+rVV10": {"gas's_move_Å": 3.5, "film's_largest_move_Å": 0.9, "smallest_ring_found_that_the_gas_passes_through": "our search found none, but can miss a large one", "top_above_the_minima_on_its_two_sides,_at_the_relaxations'_settings_eV": [1.97, 0.36]}}, "cell 2": {"search": "The potential tried 73 windows and relaxed 21 hops among 11 sites, in 12,724 force calls. The path repeats after 10.4 Å. DFT was run at 1 of its 3 tops, and at 2 of rival paths.", "highest_top": {"energy_above_the_free_gas_eV": {"r²SCAN+rVV10": 1.59, "rev-vdW-DF2": 1.68, "PBE0-D3(BJ)": 1.54, "r²SCAN": 1.82}, "r²SCAN+rVV10": {"it_is": "a converged saddle", "zero-point_energy_above_the_free_gas's_eV": 0.02, "gas's_wavenumbers_per_cm": [90, 300], "nearest_contacts_Å": "Ar···H 2.09, Ar···H 2.50, Ar···H 2.53, Ar···H 2.61, Ar···H 2.62, Ar···C 2.64", "gas's_Bader_charge": -0.02, "from_its_centre_to_the_untouched_film's_nearest_atom_Å": 1.72, "film's_largest_move_Å": "H 0.66", "film's_strain_energy_eV": 0.62, "film's_bonds_changed": "none", "film's_atoms_within_4_Å_of_that_centre": "H 0.82 -1.78 -0.73; H 2.33 -0.55 0.73; H 0.47 -0.96 -2.29; H 0.59 0.95 2.36; H -1.49 0.46 -2.11; C -0.70 2.23 1.23; C 0.84 -1.87 -1.80; C -1.80 1.49 1.45; H -1.70 0.69 2.19; C 0.62 1.98 2.00; H 1.82 2.32 0.18; H -0.69 3.00 0.46; C 1.97 2.22 1.26; H 2.63 1.35 1.40; C -2.16 -1.63 -1.85; C -2.36 -0.17 -2.36; C 2.96 -1.41 0.98; H -2.42 2.15 -1.10; H 2.43 -0.05 -2.46; H 2.33 -2.10 1.55; C -3.20 1.57 0.85; C -3.04 -1.90 -0.89; C 0.03 -3.06 -2.20; C -3.32 1.65 -0.70; H 1.28 3.13 -1.70; C 2.23 -2.18 -2.26; C -3.58 0.36 -1.50; H 0.01 -3.74 -1.34"}}, "barrier_to_diffusion_eV": {"r²SCAN+rVV10": 1.87, "rev-vdW-DF2": 1.93, "PBE0-D3(BJ)": 1.75, "r²SCAN": 1.85}, "the_step_across_that_top_in_r²SCAN+rVV10": {"gas's_move_Å": 4.7, "film's_largest_move_Å": 0.4, "smallest_ring_found_that_the_gas_passes_through": "C₂₄", "top_above_the_minima_on_its_two_sides,_at_the_relaxations'_settings_eV": [1.22, 1.79]}}, "cell 3": {"search": "The potential tried 71 windows and relaxed 6 hops among 7 sites, in 6,272 force calls. The path repeats after 10.3 Å. DFT was run at 1 of its 2 tops, and at 0 of rival paths.", "highest_top": {"energy_above_the_free_gas_eV": {"r²SCAN+rVV10": 3.02, "rev-vdW-DF2": 3.08, "PBE0-D3(BJ)": 2.96, "r²SCAN": 3.27}, "r²SCAN+rVV10": {"it_is": "a converged saddle", "zero-point_energy_above_the_free_gas's_eV": 0.04, "gas's_wavenumbers_per_cm": [210, 380], "nearest_contacts_Å": "Ar···H 1.93, Ar···H 2.13, Ar···H 2.25, Ar···H 2.28, Ar···C 2.49, Ar···C 2.61", "gas's_Bader_charge": -0.02, "from_its_centre_to_the_untouched_film's_nearest_atom_Å": 1.46, "film's_largest_move_Å": "H 0.85", "film's_strain_energy_eV": 0.85, "film's_bonds_changed": "none", "film's_atoms_within_4_Å_of_that_centre": "H -0.49 -1.77 0.59; H -0.59 1.40 1.49; H 1.81 -1.32 -0.26; H 0.27 -0.68 2.16; C 0.20 2.01 -1.46; C -0.62 2.51 -0.36; C -0.80 2.30 0.95; H -0.13 -1.80 -1.90; C 0.19 -2.59 0.60; H -1.84 0.55 -1.87; C 1.34 -2.29 -0.38; C 0.07 1.18 -2.49; C -1.17 0.36 -2.71; H -0.99 -0.72 -2.74; C 0.63 -2.55 -1.70; C 0.84 -1.42 2.71; H -0.90 0.73 3.01; H -1.64 -2.21 2.06; C 0.42 -2.79 2.07; H 2.19 2.67 -1.07; C 1.30 3.01 -1.62; H 2.87 -1.24 1.91; H -1.72 -3.26 -0.22; H 2.08 0.82 -2.96; H 2.14 -3.02 -0.33; C -0.73 -3.69 0.00; H 2.33 0.04 2.96; C 2.29 -1.04 2.81; H 1.29 -2.64 -2.57; C 1.28 1.42 -3.42"}}, "barrier_to_diffusion_eV": {"r²SCAN+rVV10": 3.3, "rev-vdW-DF2": 3.35, "PBE0-D3(BJ)": 3.19, "r²SCAN": 3.32}, "the_step_across_that_top_in_r²SCAN+rVV10": {"gas's_move_Å": 6.9, "film's_largest_move_Å": 0.2, "smallest_ring_found_that_the_gas_passes_through": "C₂₆", "top_above_the_minima_on_its_two_sides,_at_the_relaxations'_settings_eV": [3.34, 2.72]}}, "cell 4": {"search": "The potential tried 71 windows and relaxed 15 hops among 11 sites, in 12,028 force calls. The path repeats after 14.4 Å. DFT was run at 3 of its 4 tops, and at 0 of rival paths.", "highest_top": {"energy_above_the_free_gas_eV": {"r²SCAN+rVV10": 2.07, "rev-vdW-DF2": 2.11, "PBE0-D3(BJ)": 2.07, "r²SCAN": 2.33}, "r²SCAN+rVV10": {"it_is": "a converged saddle", "zero-point_energy_above_the_free_gas's_eV": 0.03, "gas's_wavenumbers_per_cm": [180, 270], "nearest_contacts_Å": "Ar···H 2.23, Ar···H 2.30, Ar···H 2.31, Ar···H 2.48, Ar···C 2.62, Ar···C 2.74", "gas's_Bader_charge": -0.02, "from_its_centre_to_the_untouched_film's_nearest_atom_Å": 1.47, "film's_largest_move_Å": "H 0.91", "film's_strain_energy_eV": 1.0, "film's_bonds_changed": "none", "film's_atoms_within_4_Å_of_that_centre": "H 0.84 1.93 0.74; H -1.92 1.09 0.65; H -1.38 -1.84 -0.18; H 0.82 1.91 -1.35; C -1.34 -2.08 0.87; C 1.79 1.70 1.18; H 1.85 -1.59 -1.54; C 0.91 -1.79 -2.06; C 0.36 -0.80 -2.77; C 1.65 1.46 -1.90; C 2.71 0.89 -0.99; H -2.20 -0.19 -2.14; C 2.80 1.25 0.41; H -0.44 1.35 2.77; C -2.07 -1.47 1.82; C -2.12 2.12 0.90; C 1.18 0.49 -3.00; H -2.76 -0.64 1.69; H -0.30 3.16 0.96; C -0.48 -3.09 1.47; H -0.51 -3.17 -1.31; H 1.91 -0.21 2.97; C -1.15 3.00 1.64; C 0.39 -3.17 -1.92; C -0.85 -0.97 -3.62; C -0.53 2.43 2.94; C 1.98 1.97 2.66; H -3.70 -0.97 -0.87; C -2.22 -0.43 -3.21; H 0.64 1.08 -3.74; H 2.13 2.29 -2.44; C 3.68 0.07 -1.55"}}, "barrier_to_diffusion_eV": {"r²SCAN+rVV10": 1.82, "rev-vdW-DF2": 1.76, "PBE0-D3(BJ)": 1.75, "r²SCAN": 1.82}, "the_step_across_that_top_in_r²SCAN+rVV10": {"gas's_move_Å": 6.5, "film's_largest_move_Å": 0.2, "smallest_ring_found_that_the_gas_passes_through": "C₂₁", "larger_ring_found_around_the_gas_at_the_top": "C₂₇", "top_above_the_minima_on_its_two_sides,_at_the_relaxations'_settings_eV": [1.51, 1.83]}}, "cell 5": {"search": "The potential tried 71 windows and relaxed 5 hops among 16 sites, in 6,122 force calls. The path repeats after 10.6 Å. DFT was run at 2 of its 4 tops, and at 0 of rival paths.", "highest_top": {"energy_above_the_free_gas_eV": {"r²SCAN+rVV10": 1.72, "rev-vdW-DF2": 1.79, "PBE0-D3(BJ)": 1.7, "r²SCAN": 1.97}, "r²SCAN+rVV10": {"it_is": "a converged saddle", "zero-point_energy_above_the_free_gas's_eV": 0.03, "gas's_wavenumbers_per_cm": [150, 260], "nearest_contacts_Å": "Ar···H 2.17, Ar···H 2.22, Ar···H 2.58, Ar···C 2.64, Ar···H 2.65, Ar···C 2.68", "gas's_Bader_charge": -0.02, "from_its_centre_to_the_untouched_film's_nearest_atom_Å": 1.32, "film's_largest_move_Å": "H 1.02", "film's_strain_energy_eV": 0.88, "film's_bonds_changed": "none", "film's_atoms_within_4_Å_of_that_centre": "H -1.01 -1.59 -1.08; H 1.57 1.30 -0.88; H -0.48 -0.71 2.43; C -1.18 -1.36 1.92; H 1.87 1.17 1.46; C 1.00 2.05 -1.40; C 1.21 1.94 1.84; C -0.63 -2.46 -1.58; H -2.07 1.20 1.87; C -0.70 -2.62 1.44; C -2.43 -0.91 1.69; C 0.62 3.03 -0.58; C 0.82 3.04 0.93; H 1.66 0.82 -2.90; C 1.09 1.75 -2.89; C -2.80 0.46 2.25; H 2.73 -1.50 1.90; H -1.28 3.38 0.66; C 0.48 -3.17 1.79; H 0.75 -1.69 3.22; H -3.58 0.98 -0.17; H -0.93 2.85 2.23; C -0.35 -2.34 -2.91; C -0.55 3.51 1.45; H 2.87 0.25 2.55; C -1.57 -3.48 0.57; C 0.96 2.03 3.17; C -0.40 -1.12 -3.70; C -0.77 -3.77 -0.79"}}, "barrier_to_diffusion_eV": {"r²SCAN+rVV10": 2.05, "rev-vdW-DF2": 2.1, "PBE0-D3(BJ)": 1.97, "r²SCAN": 2.06}, "the_step_across_that_top_in_r²SCAN+rVV10": {"gas's_move_Å": 5.5, "film's_largest_move_Å": 0.5, "smallest_ring_found_that_the_gas_passes_through": "C₂₁", "top_above_the_minima_on_its_two_sides,_at_the_relaxations'_settings_eV": [1.4, 2.07]}}}, "run_times": ["r²SCAN+rVV10 relaxation and vibrations of the free gas, in VASP (1 atoms): 98 s on 16 vCPUs (Intel Xeon).", "single points in r²SCAN+rVV10, then rev-vdW-DF2, then r²SCAN, then PBE0-D3(BJ), in VASP, 16 runs (1 to 151 atoms): 177 to 1,468 s each on 16 vCPUs (AMD EPYC, Intel Xeon).", "r²SCAN+rVV10 relaxation of the film alone, in VASP, 10 runs (150 atoms): 154 to 309 s each on 16 vCPUs (AMD EPYC, Intel Xeon).", "the search for sites and paths with the learned potential PET-MAD-S 1.6, 5 runs (151 atoms): 1,015 to 4,416 s each on 16 vCPUs (AMD EPYC, Intel Xeon).", "r²SCAN+rVV10 relaxation of the gas at a site, in VASP, 12 runs (151 atoms): 116 to 396 s each on 16 vCPUs (AMD EPYC, Intel Xeon).", "r²SCAN+rVV10 search for the saddle at a top, in VASP, 12 runs (151 atoms): 272 to 375 s each on 16 vCPUs (AMD EPYC, Intel Xeon).", "r²SCAN+rVV10 relaxations from both sides of the highest top, in VASP, 5 runs (151 atoms): 783 to 1,524 s each on 16 vCPUs (AMD EPYC, Intel Xeon).", "single points in r²SCAN+rVV10, in VASP, 10 runs (150 atoms): 143 to 349 s each on 16 vCPUs (AMD EPYC, Intel Xeon).", "r²SCAN+rVV10 vibrations of the gas in the held film, in VASP, 10 runs (151 atoms): 329 to 2,384 s each on 16 vCPUs (AMD EPYC, Intel Xeon)."]}